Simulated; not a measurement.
{"formula": "BaMg2O3", "space_group": "Immm", "property": "surface energy and band edges", "of": {"face": "(1 0 1)", "termination": "half a plane of Ba, with O at 0.96 Å beneath it as cut"}, "method": {"name": "r²SCAN on a slab, with HSE06 for the band edges that are marked so", "program": "dft", "known_error": "In our tests on ten faces, ionisation energies were on average 0.4 eV off in HSE06 and 0.8 in r²SCAN, and up to 1.1 and 1.7 too low (MgO), and seven faces' affinities 0.3 and 0.4 eV off on average, and up to 0.9 and 1.2; the surface energy is untested."}, "notes": ["The cut leaves half of one plane on each side, and a face that ends in a whole plane can have very different values.", "The cut breaks 17.2 Ba–O (2.75 to 2.91 Å) and 8.6 Mg–O (2.05 Å) bonds per nm², for the two new faces together.", "The slab is bare and stoichiometric. A learned potential (PET-OMat) chose its cut and starting positions, from which r²SCAN relaxed it, with its middle held. A reconstruction may have been missed.", "The remaining notes are on the crystal's structure and ground state.", "The gap in r²SCAN is typically 20 to 30% too narrow, by our tests."], "structure": {"cell": {"a": 3.593, "b": 4.175, "c": 10.579}, "sites": [["Ba", "2a", 0, 0, 0], ["Mg", "4i", 0, 0, 0.3089], ["O", "2c", 0.5, 0.5, 0], ["O", "4j", 0.5, 0, 0.2163]], "relaxed_in": "r²SCAN", "starting_structure": "a calculated one from the Open Quantum Materials Database", "slab": {"atoms": 84, "thickness_A": 23.8, "surface_cell": {"a": 5.96, "b": 8.35, "gamma": 69.5}}}, "values": {"surface_energy_J_per_m2": 1.17, "ionisation_energy_eV": 3.28, "electron_affinity_eV": -0.46, "ionisation_energy_hse06_eV": 3.9, "electron_affinity_hse06_eV": -0.81, "tensile_surface_stress_averaged_over_directions_N_per_m": 1.5, "outer_atoms_move_out_from_slab_middle_A": {"Ba": -0.21}}, "ground_state": {"method": "r²SCAN", "program": "dft", "energy_above_hull_meV_per_atom": 46, "magnetic_order": "none"}, "notes_on_the_results": {"notes": ["The slab's lowest empty level lies 1.1 eV below the crystal's conduction band. It isn't counted as a state of the face, since it is bound by under 0.7 eV, if at all, and so probably spreads into the vacuum."]}, "run_times": {"this_property": ["The learned potential PET-OMat, first guess at the structure, which DFT may not use (6 atoms): 7 s on 4 vCPUs (Intel Xeon).", "The learned potential PET-OMat, screening and relaxations of candidate slabs, 3 runs (at most 128 atoms): from 38 s (1 face) to 2.3 min (12 faces) on 16 vCPUs (Intel Xeon), summing to 3.5 min.", "r²SCAN single point, 8 runs: from 4 s (6 atoms, 150 k-points) to 1.8 min (48 atoms, 12 k-points, cell with vacuum) on 4 vCPUs, summing to 3.6 min.", "r²SCAN single point, 5 runs (cell with vacuum): from 11 s (48 atoms, 6 k-points) to 42 s (84 atoms, 12 k-points) on 16 vCPUs (AMD EPYC), summing to 2.2 min.", "r²SCAN relaxation in a fixed cell, 2 runs (cell with vacuum): 20 s (18 atoms, 20 k-points, 4 steps) and 5.6 min (48 atoms, 9 k-points, 6 steps) on 4 vCPUs.", "r²SCAN relaxation in a fixed cell, 4 runs (cell with vacuum): from 11 s (24 atoms, 20 k-points, 4 steps) to 29 s (72 atoms, 9 k-points, 3 steps) on 16 vCPUs (AMD EPYC), summing to 94 s.", "r²SCAN single point with band energies, 3 runs (cell with vacuum): from 20 s (24 atoms, 30 k-points, bands at 44 k-points) to 98 s (84 atoms, 12 k-points, bands at 29 k-points) on 16 vCPUs (AMD EPYC), summing to 3.3 min.", "r²SCAN single point with band energies, 2 runs (6 atoms, bands at 1 k-point): 5 s (72 k-points) and 5 s (100 k-points) on 4 vCPUs (AMD EPYC).", "HSE06 single point with band energies (6 atoms, 72 k-points, bands at 3 k-points): 5 s on 16 vCPUs (AMD EPYC).", "HSE06 single point, 3 runs (cell with vacuum): from 43 s (18 atoms, 12 k-points) to 31 min (60 atoms, 6 k-points) on 16 vCPUs (AMD EPYC), summing to 43 min.", "Together these used 15 vCPU-hours.", "These runs were for 3 cuts of its faces together."]}}